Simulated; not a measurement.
{"formula": "Sr2AuIn5", "space_group": "Cmcm", "property": "electric field gradients and quadrupole couplings", "method": {"name": "r²SCAN", "program": "dft", "known_error": "These runs use's own PAW data, which differ from the ground state's."}, "notes": ["The gradients are for atoms at rest. Vzz is the tensor's principal value of largest size. A coupling is the size of eQVzz/h, for the isotope's tabulated quadrupole moment Q (Stone, IAEA, INDC(NDS)-0833, 2021). A site's number counts its element's sites in the structure's order.", "Spin–orbit coupling is left out, which can move the gradients at and beside Au and In. In our tests it moved some heavy elements' by next to nothing, and Bi's in Bi₂Se₃ by over half."], "values": {"sites": {"Sr1": {"Vzz_1e21_V_per_m2": 2.3, "asymmetry": 0.07, "isotope": "87Sr", "quadrupole_coupling_size_MHz": 17.0, "highest_NQR_line_MHz": 2.83}, "Sr2": {"Vzz_1e21_V_per_m2": -2.66, "asymmetry": 0.64, "isotope": "87Sr", "quadrupole_coupling_size_MHz": 19.6, "highest_NQR_line_MHz": 3.15}, "Au": {"Vzz_1e21_V_per_m2": 28.9, "asymmetry": 0.13, "Vzz_axis": "along a", "isotope": "197Au", "quadrupole_coupling_size_MHz": 382, "highest_NQR_line_MHz": 191}, "In1": {"Vzz_1e21_V_per_m2": 8.4, "asymmetry": 0.64, "isotope": "115In", "quadrupole_coupling_size_MHz": 157, "highest_NQR_line_MHz": 25.2}, "In2": {"Vzz_1e21_V_per_m2": -8.58, "asymmetry": 0.74, "isotope": "115In", "quadrupole_coupling_size_MHz": 160, "highest_NQR_line_MHz": 25.5}, "In3": {"Vzz_1e21_V_per_m2": 6.46, "asymmetry": 0.13, "isotope": "115In", "quadrupole_coupling_size_MHz": 121, "highest_NQR_line_MHz": 20.1}}}, "structure": {"cell": {"a": 4.78, "b": 18.418, "c": 10.229}, "sites": [["Sr", "4a", 0, 0, 0], ["Sr", "4c", 0, 0.1931, 0.25], ["Au", "4c", 0, 0.5561, 0.25], ["In", "4c", 0, 0.4094, 0.25], ["In", "8f", 0, 0.192, 0.6049], ["In", "8f", 0, 0.357, 0.5321]], "relaxed_in": "r²SCAN", "starting_structure": "a calculated one from the Alexandria database"}, "ground_state": {"method": "r²SCAN", "program": "dft", "energy_above_hull_meV_per_atom": 57, "magnetic_order": "none"}, "notes_on_the_results": {"notes": ["By Löwdin's projections in the DFT code, Au's d orbitals hold 9.67 electrons, and dxy + dx²−y² − (dxz + dyz)/2 − dz² is −0.05, with z along the axis of Vzz. These counts move charge from anions to cations, so they compare only between sites with like neighbours, and to about 0.03 electron. A positive imbalance makes Vzz more positive, but uneven p orbitals, which aren't counted, often outweigh it.", "The gradient at Au is less sure than the known error says. Those of linear gold(I) were 11 to 38% too small, and those of square-planar gold(III) up to 1.9 mm/s off, most of all where the measured one is near zero.", "At Sr1, Sr2, In1, In2 and In3, a coarser mesh of k-points may change the gradient by up to a quarter, or by 0.04 × 10²¹ V/m² where it is small."]}, "run_times": {"this_property": ["r²SCAN single point with electric field gradients (16 atoms, 540 k-points): 2.6 min on 4 vCPUs (Intel Xeon).", "r²SCAN single point with electric field gradients on a coarser k-mesh as a check (16 atoms, 270 k-points): 65 s on 4 vCPUs (Intel Xeon).", "r²SCAN single point (16 atoms, 270 k-points): 37 s on 16 vCPUs (Intel Xeon).", "Together these used 25 vCPU-minutes."]}}